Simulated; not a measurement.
{"formula": "Ba3CeScS6", "space_group": "R-3c", "property": "orbital make-up of the electronic states", "method": {"name": "r²SCAN+rVV10, with Löwdin's projections of the states", "program": "our DFT code", "known_error": "In our tests on 61 crystals, our DFT code and VASP agreed within 0.05 eV on a centre and 1 point on a share nine times in ten, but another choice of orbitals often changes a share by 10 to 60% of itself, and typically moves a centre by 0.1 eV, or by 0.3 for an early metal's d and 0.7 for a metal's p."}, "notes": ["Our DFT code projects the states on free atoms' orbitals, made orthogonal by Löwdin's method, and our own script averages over energy, so counts and shares are approximate.", "A shell's centre is the mean energy of the middle 80% of its filled states, over all its element's atoms, and its marks are the means around their 10% and 90% points. Its count includes its share of the bonds, so a formally empty shell has one too.", "Energies are from the valence-band top, and states are counted down to −12 eV, or −17 for Ba 5p, Ce 5d, Sc 3d and S 3p. A shell may have gaps between its marks, so its centre is a mean and needn't be a level. Weight in a distant band can pull a mark far out, and the centre too.", "The shares of the highest filled and the lowest empty state are means over any states that are degenerate with them. Those within 0.3 eV can differ, since a flatter band nearby can outweigh that state.", "The rest of the states lies in shells that aren't named, such as most elements' outer s, or in no orbital, as between the atoms. Most metals' empty p shells aren't projected on, so their neighbours' counts and shares take in part of that weight.", "The empty d shell of Ba is projected on for the shares, and not for the counts.", "The d shells of Ba, Ce and Sc are wide enough to take in part of the neighbours' states, so their weight in the filled states can be too high.", "These states are calculated without spin–orbit coupling, which would split Ba 5p and Ce 4f.", "The remaining notes are on the crystal's structure and ground state.", "r²SCAN leaves the 4f electron of trivalent Ce at the Fermi level, which can make an insulator a metal. A partly filled 4f shell has several states in r²SCAN, and a calculation can end in one that is up to 0.1 eV per atom above the lowest.", "Beside the open 4f shell of trivalent Ce, Eu or Yb, the gap in r²SCAN+rVV10 usually opens at the 4f levels, and was 4 to 8 times too narrow in our tests on five oxides.", "r²SCAN+rVV10 can choose the wrong magnetic order, or give one to a crystal that really has none."], "values": {"filled_shells": {"Ba 5p": {"electrons_per_atom": 6.0, "centre_eV": -13.43, "lower_mark_eV": -14.1, "upper_mark_eV": -12.2}, "Ce 5d": {"electrons_per_atom": 1.9, "centre_eV": null, "lower_mark_eV": null, "upper_mark_eV": -2.5}, "Ce 4f": {"electrons_per_atom": 1.2, "centre_eV": -0.35, "lower_mark_eV": -2.6, "upper_mark_eV": 0.0}, "Sc 3d": {"electrons_per_atom": 1.6, "centre_eV": null, "lower_mark_eV": null, "upper_mark_eV": -2.6}, "S 3p": {"electrons_per_atom": 5.1, "centre_eV": -3.08, "lower_mark_eV": -4.2, "upper_mark_eV": -2.0}}, "shares_within_0.3_eV_of_the_valence_band_top_percent": {"Ce 4f": 95, "Sc 3d": 2, "S 3p": 1, "Ba 5d": 1, "the rest": 1}, "shares_within_0.3_eV_of_the_conduction_band_bottom_percent": {"Ce 4f": 38, "Sc 3d": 26, "Ce 5d": 15, "Ba 5d": 10, "S 3p": 4, "the rest": 6}, "shares_of_the_highest_filled_state_percent": {"Ce 4f": 94, "S 3p": 2, "Ba 5d": 1, "Sc 3d": 1, "Ce 5d": 1, "the rest": 1}, "shares_of_the_lowest_empty_state_percent": {"Sc 3d": 37, "Ce 5d": 27, "Ba 5d": 17, "S 3p": 6, "Ce 4f": 4, "the rest": 10}}, "structure": {"cell": {"a": 12.092, "c": 14.082}, "sites": [["Ba", "18e", 0.3754, 0, 0.25], ["Ce", "6a", 0, 0, 0.25], ["Sc", "6b", 0, 0, 0], ["S", "36f", 0.0242, 0.1821, 0.3885]], "relaxed_in": "r²SCAN+rVV10", "starting_structure": "a guess, made by putting other elements into another crystal's structure, and relaxing or resizing it with learned potentials"}, "ground_state": {"method": "r²SCAN+rVV10", "program": "our DFT code", "energy_above_hull_meV_per_atom": 0, "magnetic_order": "antiferromagnetic"}, "notes_on_the_results": {"notes": ["Part of Ce 5d lies far down, among the s bands, which pull its lower mark down to −12.8 eV, and can pull its centre too, which comes out at −4.65 eV, so neither is given as a value.", "Part of Sc 3d lies far down, among the s bands, which pull its lower mark down to −10.4 eV, and can pull its centre too, which comes out at −3.83 eV, so neither is given as a value.", "The highest energy at which Ba 5p holds most of the states is −13.08 eV, with no empty range between that and the next filled states."]}, "run_times": {"this_property": ["Our DFT code, r²SCAN+rVV10 single point with density of states, 2 runs (44 atoms, 48 k-points, 196-point k-mesh for the density of states, spin-polarised): 23 to 26 min each on 16 vCPUs (Intel Xeon).", "Of these, the runs added for the analysis of the shells (methods run: r²SCAN+rVV10) used 6.0 vCPU-hours.", "Of these, the runs added for the analysis of the band edges (methods run: r²SCAN+rVV10) used 6.9 vCPU-hours.", "A calculation may also rest on runs that weren't added for it."]}}